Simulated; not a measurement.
{"formula": "BaCoAgP", "space_group": "P4/nmm", "property": "relaxed structure and formation energy", "method": {"name": "r²SCAN", "program": "dft", "known_error": "On magnetic metals in our tests, it missed measured formation enthalpies by 0.08 eV per atom and volumes by 2% on average. Its competing phases and elements may have used any of our builds. Put on one zero, their energies agreed within 0.13 meV per atom in nine of ten, but about one magnetic run in fifty ended in another state."}, "notes": ["A learned potential took the relaxation's first steps, and DFT finished it. No distortion of lower symmetry was looked for, except any that an order of spins or orbitals brings, so the crystal may be unstable against one.", "The hull is built from a list of measured and predicted phases of these elements, in the same method. Most of those were relaxed by a learned potential and then loosely by DFT, which in a few left the potential's cell as it was.", "In our tests the cohesive energies of 22 transition metals missed by 0.4 eV per atom on average, and a compound carries its elements' errors in proportion.", "The states at the Fermi level are averaged over about 0.1 eV.", "Our list of phases has no other structure of this formula, so none was compared.", "r²SCAN puts the magnetic metals Cr, Fe and Co too low in energy beside many of their compounds, so one that has been made can seem unstable, most of all where that element is among its competing phases. In our tests, the formation energies of CoSb, Co₂P, Zr₂Co, HfCo₂, FeGe, FeSi and Cr₃Si lay about 0.1 to 0.2 eV per atom above measured ones, but those of Pt's alloys with Cr or Fe (CrPt₃, FePt, FePt₃ and Fe₃Pt) lay about as far below.", "r²SCAN can give a metal moments that are too large, or that the real one lacks, and can choose the wrong order."], "caution": "Some of these results are doubtful; see the notes after them.", "values": {"formation_energy_eV_per_atom": -0.598, "energy_above_hull_meV_per_atom": 67, "cohesive_energy_eV_per_atom": 3.85, "band_gap_eV": 0.0, "states_at_fermi_level_per_eV_per_atom": 0.55, "unenhanced_sommerfeld_coefficient_mJ_per_K2_per_mol_of_atoms": 1.31, "density_g_per_cm3": 6.37, "volume_Å3_per_atom": 21.82, "magnetic_order": "antiferromagnetic", "kind_of_order_is_decided_in_this_method": false, "net_moment_μB_per_formula_unit": 0.0, "dimensions_of_bonding": 3, "is_polar": false, "nearest_neighbours_Å": {"Co–P": 2.22, "Ag–Ag": 2.73, "Ba–P": 3.26}, "neighbours": {"Ba": "4 P at 3.26 Å [BaP₄, all to one side, with angles of 73 and 114°; 1 more P at 3.96 Å]", "Co": "4 P at 2.22 Å and 4 Co at 2.73 Å [CoP₄ tetrahedron, angles 104 to 121°]", "Ag": "4 Ag at 2.73 Å [square]", "P": "4 Co at 2.22 Å and 4 Ba at 3.26 Å [PCo₄Ba₄ square antiprism]"}, "shortest_distances_of_other_pairs_Å": {"Ba–Co": 3.46, "Ba–Ag": 3.56, "Ba–Ba": 3.86}, "lowest_mixture_of_other_formulas": [{"formula": "BaAgP", "space_group": "P6_3/mmc", "share_of_atoms": 0.75, "formation_energy_eV_per_atom": -0.888, "structure_is_from": "the Materials Project"}, {"formula": "Co", "share_of_atoms": 0.25}], "energy_above_that_mixture_meV_per_atom": 67}, "structure": {"origin_choice": 2, "cell": {"a": 3.86, "c": 11.717}, "sites": [["Ba", "2c", 0.25, 0.25, 0.2447], ["Co", "2a", 0.75, 0.25, 0], ["Ag", "2b", 0.75, 0.25, 0.5], ["P", "2c", 0.25, 0.25, 0.9068]], "relaxed_in": "r²SCAN", "before_relaxation": {"source": "a calculated one from the Alexandria database", "space_group": "P4/nmm", "origin_choice": 2, "cell": {"a": 3.89, "c": 11.825}, "sites": [["Ba", "2c", 0.25, 0.25, 0.2436], ["Co", "2a", 0.75, 0.25, 0], ["Ag", "2b", 0.75, 0.25, 0.5], ["P", "2c", 0.25, 0.25, 0.9052]]}}, "notes_on_the_results": {"notes": ["Through its 4 P, Ba shares edges with 4 Ba and 4 Co, and corners with 4 Ba (Ba–P–Ba 114°) and 8 Co. Through its 4 P, Co shares edges with 4 Ba and 4 Co, and corners with 8 Ba and 4 Co (Co–P–Co 121°). That count leaves out Ag.", "The strongest bonds, judged by their lengths, form a three-dimensional network only if contacts that aren't among the listed neighbours are counted too, of which the shortest is Ba–Ag at 3.56 Å.", "The formation energy is relative to bcc Ba, ferromagnetic fcc Co (lower in r²SCAN than its usual form), fcc Ag and black P (measured enthalpies usually start from red P or else from white P, which lies higher).", "The magnetic order is undecided, since the lowest states are too close to rank with confidence."]}, "run_times": {"relaxation_and_ground_state": ["The learned potential PET-OMat, first guess at the structure, which DFT may not use (8 atoms): 9 s on 4 vCPUs (AMD EPYC).", "r²SCAN single point, 7 runs: from 11 s (8 atoms, 256 k-points, light settings) to 36 s (16 atoms, 128 k-points, spin-polarised, light settings) on 4 vCPUs (AMD EPYC), summing to 2.6 min.", "r²SCAN single point, 12 runs (spin-polarised): from 14 s (16 atoms, 128 k-points, light settings) to 73 s (32 atoms, 64 k-points, light settings) on 16 vCPUs (AMD EPYC), summing to 6.5 min.", "r²SCAN relaxation, 2 runs (spin-polarised): 9 s (8 atoms, 200 k-points, 4 steps) and 35 s (16 atoms, 128 k-points, 5 steps) on 16 vCPUs (AMD EPYC).", "r²SCAN single point (16 atoms, 128 k-points, spin-polarised, light settings): 49 s on 4 vCPUs (AMD EPYC).", "r²SCAN single point with band energies (16 atoms, 392 k-points, bands at 77 k-points, spin-polarised): 50 s on 16 vCPUs (AMD EPYC).", "Together these used 2.4 vCPU-hours."]}}